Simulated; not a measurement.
{"formula": "Rb2CaCdSb2", "space_group": "Ibam", "property": "Bader charges", "method": {"name": "r²SCAN+rVV10, with Bader's analysis of the density", "program": "our DFT code", "known_error": "In our tests on over 100 crystals, our DFT code's and VASP's mean charges of an element differed by 0.01 e in the median, and by about 0.3 e at most, in perchlorates, where our DFT code's match a calculation with all the electrons."}, "notes": ["A Bader charge is not an oxidation state: in a salt it's usually smaller, and in an alloy it also counts how the atoms share the space.", "Our own script averages the atoms' charges, and gives any maximum of the density on a bond between two like atoms of a non-metal or metalloid to those atoms.", "The values leave out spin–orbit coupling.", "The remaining notes are on the crystal's structure and ground state.", "The gap in r²SCAN+rVV10 is typically 20 to 30% too narrow, by our tests.", "With spin–orbit coupling a gap in r²SCAN+rVV10 is usually too narrow, so it needn't be nearer the real one than the gap without."], "values": {"mean_charges_e": {"Rb": 0.73, "Ca": 1.35, "Cd": 0.24, "Sb": -1.53}, "mean_basin_volumes_Å3": {"Rb": 32.7, "Ca": 16.1, "Cd": 25.4, "Sb": 56.3}}, "structure": {"cell": {"a": 7.166, "b": 16.825, "c": 7.303}, "sites": [["Rb", "8j", 0.2361, 0.3231, 0], ["Ca", "4a", 0, 0, 0.25], ["Cd", "4b", 0.5, 0, 0.25], ["Sb", "8j", 0.2358, 0.5988, 0]], "relaxed_in": "r²SCAN+rVV10", "starting_structure": "a calculated one from the Alexandria database"}, "ground_state": {"method": "r²SCAN+rVV10", "program": "our DFT code", "energy_above_hull_meV_per_atom": 0, "magnetic_order": "none"}, "run_times": {"this_property": ["Our DFT code, r²SCAN+rVV10 single point with Bader charges (12 atoms, 96 k-points): 97 s on 4 vCPUs (Intel Xeon)."]}}